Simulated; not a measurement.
{"series": "Core levels after a step on several surfaces: first InMe₃ dissociates at its bond to Me; and in this step the fragment gives Me to the face", "what_changes": "the surface", "about": "These values are gathered from the members' own records, and the series may have further members that aren't given here. A pair of members is compared in the methods that have both. The methods disagree on it if two put it in opposite orders, each by more than any stated margin, and it's otherwise too close to tell if one is within that margin. Signs are counted likewise. A percentage is null where the mean size is within the margin. Agreement between methods doesn't show that they're right.", "quantities": [{"quantity": "shift from the substrate's own line, of a surface atom that the species has changed, in eV", "methods_and_checks": ["Plane-wave PAW DFT in VASP 6.6.1, as the difference of total energies with and without a core hole, corrected on a surface for the hole's periodic images. Each functional takes the same structure, which r²SCAN+rVV10 in our DFT code relaxed, mostly from a learned potential's proposal. Each element's binding energies are tied to one measured line, so the functionals' agreement on their size shows little, and it's their changes between members that test them. The runs have a frozen core, and on our test molecules r²SCAN's 2p shifts of Al, Si, P and S were on average 6 to 7% larger than all-electron PySCF's, by up to 0.6 eV, and some metals' were off by as large a share or more. A small shift whose initial- and final-state parts nearly cancel can be off by a larger one. A member with unlike atoms of an element gives the sort that its note names. Unless the quantity names an element, that atom can be of another element from one member to the next, as the one that binds comes first. Outside metals each face has its own zero, its vacuum level, so a change of binding energy between faces includes that of their potentials, and spectra wouldn't show it as it stands. Members can differ in their site and coverage, and their own records have the known errors."], "members": [{"member": "bare Ge(100), with buckled dimers (p(2×2))", "note": "3d5/2 of surface Ge bonded to 3 Ge, and to C of the species; its sort is unchecked against measurements", "r²SCAN": -0.01, "HSE06": 0.0, "PBEsol": -0.02}, {"member": "bare TiN(100)", "note": "2p3/2 of surface Ti bonded to 5 N, and to C of the species; its own record has a doubt; its sort is unchecked against measurements", "r²SCAN": 0.44, "RPBE": 0.32, "PBEsol": 0.29}], "agreement": {"margin": 0.1, "all methods": {"on_each_member's_sign": {"agree": 1, "disagree": 0, "too_close_to_tell": 1}, "on_each_pair's_order": {"agree": 1, "disagree": 0}}, "PBEsol against r²SCAN": {"on_each_member's_sign": {"agree": 1, "disagree": 0, "too_close_to_tell": 1}, "on_each_pair's_order": {"agree": 1, "disagree": 0}, "mean_difference": -0.08, "mean_absolute_difference_as_percent_of_the_mean_size": 35.6, "mean_absolute_difference_in_changes_between_members_as_percent_of_their_mean_size": 31.1}}}]}